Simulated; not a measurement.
{"fragment": "CoCp(CO)2", "formula": "CoC7H5O2", "abbreviations": {"Cp": "cyclopentadienyl, C5H5"}, "face": "CoSi₂(110)", "about": "Part of a network of reactions for the thermal atomic layer deposition of CoSi2 on itself. The slab was cut from the crystal at rev-vdW-DF2's lattice (a = 5.349 Å), and is 7.6 Å thick, with its lowest 60% of atoms held and Co and Si outermost. In rev-vdW-DF2 its surface energy is 16% above that of the lowest face that was tried, (111), at chemical potentials midway between those of the film's equilibria with its two neighbouring solids. In rev-vdW-DF2's tests of this slab with Cl, CO and an adatom, a finer k-mesh than the energies' moved an energy of adsorption by up to 0.03 eV (1.8%), a wider cell (where the site was the same) by 0.02 eV (1.3%), and more held layers by 0.03 eV (1.8%), where the percentages are of those energies' mean size.", "method": "Plane-wave PAW DFT. rev-vdW-DF2 made the structures and vibrations, from starts that learned potentials proposed, and r²SCAN+rVV10, optB88-vdW and RPBE are single points on those structures. optB88-vdW is close kin to rev-vdW-DF2, so their agreement shows little, and RPBE has no dispersion, so it binds large fragments too weakly. A star marks what is adsorbed. Each fragment is alone in its cell on a clean face, where a film that grows is crowded and rough. Energies are electronic, with no zero-point energy unless they say so. The slab is Co40Si80, with its lowest 72 atoms held, in a cell of 1.62 nm² by 25 Å, with a dipole correction. Its k-mesh is 2×2 shifted for structures and 2×2 shifted for energies, which are extrapolated from a Gaussian smearing of 0.2 eV. Each energy had a search for lower electronic states. rev-vdW-DF2's also tested for a magnet, and the other methods have spin only where it found one. Free molecules and solids were relaxed in rev-vdW-DF2 too, in cells and meshes of their own, and each method has one cutoff for them and the slab. Atoms count as bonded within 1.22 times the sum of their covalent radii plus 0.1 Å, and hollows of different stacking aren't told apart. Wavenumbers are with the slab held still, so by the reduced mass the stretch of a bond to one of its atoms is too low, by up to about half where that atom is much the lighter.", "search": "The learned potential PET-MAD relaxed 112 starts, which were made by bringing the free molecule down onto the face, and as that could put its centre on the slab, 72 more that were docked. It then tried 96 changes to the lowest. Another learned potential relaxed 144 more starts. DFT relaxed 4 of the proposed structures.", "known_errors": ["Against 9 binding energies of H, O and small molecules on Ru, Rh and Ir, derived from measurements, the mean absolute error was 0.33 eV (29% of the mean size) in rev-vdW-DF2, 0.49 (43%) in r²SCAN+rVV10, 0.33 (29%) in optB88-vdW and 0.29 (25%) in RPBE. In rev-vdW-DF2, all of them were too strong. RPBE's error is mostly that of NH₃ and two alkanes, which it binds too weakly or not at all. In rev-vdW-DF2, 7 differences between them of over 0.2 eV (0.61 on average) were 25% off, and 100% had the right sign. So rev-vdW-DF2 missed our pass mark (0.2 eV and 25%, with differences under 50% off and 85% right in sign). Trends between faces are barely tested. No measured case had a halogen, a precursor or a large ligand, or was on Mo or a compound.", "In all 26 whole reactions that were checked against tabulated enthalpies (of metal halides, carbonyls and RuO₄), all four methods put the way from the gaseous precursor to the film too far uphill, by a mean 1.6 to 1.9 eV a molecule (47% to 57% of the mean size). Their spread doesn't show this error, and how it's shared among the steps is unknown.", "A random 75 early fragments were searched again, about three times as hard and from another seed. In rev-vdW-DF2 that found a state over 0.1 eV lower (3% of a mean formation energy) in 6 of them, by at most 0.8 eV. The larger ones among them had had about 50 to 65 starts on PET-MAD, where later ones have 112."], "first_starts_that_became_something_else_on_PET-MAD": {"CoCp(CO)* + CO*": 24}, "adsorption_energy_eV": {"reaction": "CoCp(CO)2(g) → CoCp(CO)2*", "rev-vdW-DF2": -1.81, "r²SCAN+rVV10": -2.11, "optB88-vdW": -1.82, "RPBE": -0.28, "range": "1.83 eV, 122% of their mean size (0.30 eV without RPBE)", "signs": "agree"}, "formation_energy_eV": {"reaction": "Co(solid) + 7 CH4(g) + 2 H2O(g) → CoCp(CO)2* + 13.5 H2(g)", "rev-vdW-DF2": 7.94, "r²SCAN+rVV10": 9.11, "optB88-vdW": 7.75, "RPBE": 10.17, "range": "2.42 eV, 28% of their mean size (1.36 eV without RPBE)", "signs": "agree"}, "desorption": {"about": "Whole, by detailed balance with an ideal gas, assuming that every collision sticks with no barrier, on 15 sites a nm². It may react sooner. The adsorbate's atoms vibrate harmonically on a rigid slab, with imaginary modes and those under 50 cm⁻¹ raised to that, which understates the entropy of what is loosely bound.", "°C": [200, 300, 400], "rev-vdW-DF2_zero_point_change_on_adsorbing_eV": -0.05, "free_energy_of_adsorption_at_10_Pa_eV": {"rev-vdW-DF2": [-0.42, -0.13, 0.15], "r²SCAN+rVV10": [-0.72, -0.43, -0.15], "optB88-vdW": [-0.43, -0.14, 0.14]}, "log10_rate_constant_per_s": {"rev-vdW-DF2": [-0.7, 2.6, 4.8], "r²SCAN+rVV10": [-3.9, -0.1, 2.6], "optB88-vdW": [-0.8, 2.5, 4.8], "range": [3.2, 2.7, 2.2]}, "unbound_at_this_structure_or_too_weakly_bound_for_a_rate_in": ["RPBE"]}, "in_rev-vdW-DF2": {"bonded": "Co to 2 Co and 2 Si; C to 1 Si; C to 1 Co", "bonds_to_the_slab_Å": {"Co1–Si(s)": [2.23, 2.31], "Co1–Co(s)": [2.49, 2.67], "C2–Si(s)": [1.99], "C12–Co(s)": [2.01]}, "own_bonds_Å": {"Co1–C4": 2.23, "C2–C4": 1.52, "Co1–C6": 2.16, "C4–C6": 1.42, "C6–C8": 1.46, "C2–C10": 1.49, "C8–C10": 1.35, "Co1–C12": 1.87, "C12–O13": 1.17, "Co1–C14": 1.76, "C14–O15": 1.16}, "bader_charge_e": -0.89, "bader_charges_e": {"Co1": 0.25, "C2": -0.56, "C4": -0.13, "C6": -0.09, "C8": -0.02, "C10": -0.05, "C12": 0.77, "O13": -1.1, "C14": 0.89, "O15": -1.12}, "work_function_eV": {"clean": 5.1, "with_it": 4.92}, "d_band_centre_of_the_bonded_atoms_when_clean_eV": -1.15, "largest_move_of_a_slab_atom_Å": 0.13, "wavenumbers_cm-1": "46 66 69 89 113 134 148 175 206 215 222 268 303 310 416 436 470 483 514 563 602 726 772 787 806 867 911 925 969 984 1027 1060 1092 1146 1247 1342 1351 1529 1833 1979 2856 3092 3100 3112 3128", "poses_and_their_eV_above_it_on_the_structures_mesh": [["Co to 2 Co and 2 Si; C to 1 Si; C to 1 Co", 0.0], ["Co to 2 Co and 2 Si; C to 1 Co and 1 Si; C to 1 Co (×2)", 0.08]], "structure_Å": "Co1 0.00 0.00 1.74; C2 -2.76 1.87 1.95; H3 -3.79 1.82 2.37; C4 -2.05 0.61 2.39; H5 -2.59 -0.34 2.41; C6 -1.07 0.97 3.35; H7 -0.77 0.35 4.19; C8 -1.01 2.43 3.41; H9 -0.31 2.99 4.02; C10 -1.98 2.96 2.62; H11 -2.20 4.02 2.50; C12 1.39 1.20 2.09; O13 2.09 1.60 2.94; C14 0.33 -1.42 2.74; O15 0.54 -2.35 3.39; Co(s) 1.17 1.48 0.12; Co(s) -1.08 -1.70 -0.02; Si(s) 1.14 -0.96 -0.02; Si(s) -1.03 0.62 -0.13; Si(s) -3.29 2.25 0.07"}, "run_times": ["a search for a fragment's poses with the learned potential PET-MAD (135 atoms): 2,858 s on 16 vCPUs (AMD EPYC).", "relaxations with a learned potential, and not DFT (135 atoms): 35 s on one shared H100.", "rev-vdW-DF2 relaxation of a slab, 5 runs (120 to 135 atoms): 55 to 1,215 s each on 16 vCPUs (AMD EPYC, Intel Xeon).", "rev-vdW-DF2 single point on a slab, with a search for lower electronic states, 4 runs (120 to 135 atoms): 35 to 730 s each on 16 vCPUs (AMD EPYC, Intel Xeon).", "r²SCAN+rVV10 single point on a slab, with a search for lower electronic states, 2 runs (120 to 135 atoms): 262 to 339 s each on 16 vCPUs (Intel Xeon).", "optB88-vdW single point on a slab, with a search for lower electronic states, 2 runs (120 to 135 atoms): 44 to 71 s each on 16 vCPUs (AMD EPYC).", "RPBE single point on a slab, with a search for lower electronic states, 2 runs (120 to 135 atoms): 47 to 92 s each on 16 vCPUs (Intel Xeon).", "rev-vdW-DF2 force constants of an adsorbate by finite differences in the DFT code, 3 runs (135 atoms): 631 to 917 s each on 16 vCPUs (AMD EPYC)."]}